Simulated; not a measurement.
{"formula": "ScIrAl2", "space_group": "Cmcm", "property": "optical response and colour of a metal", "method": {"name": "r²SCAN", "program": "dft", "known_error": "In our tests on 21 metals, its reflectance near 633 nm missed the measured one by 4 percentage points in the median, but by 19 to 28 in copper, TiN and AuAl₂, and in an earlier test by 38 in VN."}, "notes": ["The spectrum is that of independent particles, without local fields or spin–orbit coupling. The free electrons' damping isn't calculated, but taken as 0.1 eV. The transitions between bands are smeared by 0.1 eV, and their lifetimes, which would smooth peaks and dips, are left out.", "A reflectance is a flat surface's at normal incidence, and the colour is that of its mirror reflection in daylight. They and ε are means over polarisations. The film is free-standing and has that mean ε, and the sunlight is AM1.5G. The sphere is far smaller than the wavelength, and a value for a range is a mean over photon energy.", "The lowest plasmon is taken as the first energy at which ε₁ rises through zero with an ε₂ under 2, or under 5 if that zero is sharp. The strongest peak of energy loss can lie far higher. Over 8 eV ε₁ often grazes zero, so the plasmon can be many eV wide, and another zero could have counted. Its energy hasn't been tested against measurement."], "structure": {"cell": {"a": 4.107, "b": 9.554, "c": 7.025}, "sites": [["Sc", "4c", 0, 0.0701, 0.25], ["Ir", "4c", 0, 0.7871, 0.25], ["Al", "8f", 0, 0.353, 0.0529]], "relaxed_in": "r²SCAN", "starting_structure": "a calculated one from the Alexandria database"}, "values": {"unscreened_plasma_energy_of_free_electrons_eV": 4.4, "least_unscreened_plasma_energy_over_polarisations_eV": 3.92, "polarisation_of_plasmon_and_onset": "along a", "lowest_plasmon_eV": 17.69, "interband_onset_eV": null, "reflectance_percent": {"450 nm": 45, "550 nm": 53, "633 nm": 56, "650 nm": 57}, "permittivity_at_633_nm": {"ε1": -2.8, "ε2": 17}, "interband_ε2": {"0.5 eV": 46, "0.75 eV": 36, "1 eV": 33, "1.25 eV": 27, "1.5 eV": 25, "2 eV": 17, "3 eV": 13, "5 eV": 7.8}, "plasmonic_quality_−ε1/ε2_at_633_nm": 0.16, "colour_CIELAB": {"L*": 78, "a*": 1, "b*": 7, "C*": 7}, "sunlight_absorbed_by_an_opaque_piece_percent": 42, "daylight_through_a_10_nm_film_percent": 29, "width_of_hyperbolic_range_eV": 0.0, "absorption_of_a_small_sphere_in_water_um2_per_um3": {"400 to 700 nm": 18, "700 to 1350 nm": 5.4}, "mean_interband_ε2_from_800_to_2500_nm": 32}, "ground_state": {"method": "r²SCAN", "program": "dft", "energy_above_hull_meV_per_atom": 75, "magnetic_order": "none"}, "notes_on_the_results": {"notes": ["The free electrons' plasma energy is 4.40 eV (4.7 along a, 3.9 along b and 4.5 along c). The plasmon is given for light polarised along a, where the crystal conducts best. That polarisation's ε₁ first rises through zero at 2.72 eV, but with an ε₂ of 8.1 that is too damped to count as a plasmon. The lowest zero that is sharp, or has little loss, is the plasmon at 17.69 eV.", "For light polarised along a, the ε₂ of the transitions between bands is already over 1 at 0.3 eV, the lowest energy that is looked at, so no onset is given. A clear window, in which it stays under 1 just above the plasmon, is looked for only where the plasmon lies under 5 eV.", "At 633 nm, by axis, ε is −8.7 + 14i along a, 4.3 + 17i along b and −3.9 + 20i along c. Depending on the polarisation, it reflects 63% along a, 48% along b and 58% along c, a contrast of 16 points by the unrounded values.", "The absorption of a small sphere of it in water has no strong, clear peak between 0.5 and 5 eV, but rises to 60 μm² per μm³ by 5 eV. The sphere's plasmon needs ε₁ near −3.5 and a small ε₂.", "From 1.46 eV to 5.91 eV, ε₁ is negative for one polarisation and positive for another, and that is the widest of several such stretches. But to count as hyperbolic it has to be larger in size than ε₂ in both, and no such range is 0.05 eV wide. Within that stretch it comes nearest at 4.06 eV, where ε is 2.6 + 8.4i along a, 1.4 + 8.0i along b and −2.5 + 8.3i along c."]}, "run_times": {"this_property": ["r²SCAN single point with independent-particle optics (8 atoms, 480 k-points, 240-point k-mesh for the optics, 98 bands, k·p interpolation between the k-points): 1.7 min on 4 vCPUs (Intel Xeon)."]}}